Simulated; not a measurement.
{"formula": "Am2BN2I", "space_group": "P2_1/m", "property": "electric field gradients and quadrupole couplings", "method": {"name": "r²SCAN", "program": "dft", "known_error": "In our tests on 74 crystals, none a known magnet or with a U, 83 quadrupole couplings lay typically 10% from the measured ones, but small ones can be far off, and in four salts with nearly degenerate d orbitals Fe's Mössbauer splittings were mostly 1.6 to 3 times too large."}, "notes": ["The gradients are for atoms at rest. Vzz is the tensor's principal value of largest size. A coupling is the size of eQVzz/h, for the isotope's tabulated quadrupole moment Q (Stone, IAEA, INDC(NDS)-0833, 2021). A site's number counts its element's sites in the structure's order.", "Spin–orbit coupling is left out, which can move the gradients at and beside Am and I. In our tests it moved some heavy elements' by next to nothing, and Bi's in Bi₂Se₃ by over half.", "The gradients are those of the magnetic state, whose order, uneven filling of the orbitals or slight distortion can give a site a gradient or an asymmetry that the structure's symmetry forbids. Where it makes a site's atoms differ, the largest is given. An NQR line leaves out the hyperfine field of that order, which would split it.", "The remaining notes are on the crystal's structure and ground state.", "Nearly all the compounds of Am from which the hull is built are copies of like elements' compounds, so a missing competing phase is likelier than usual.", "A partly filled 5f shell has several states in r²SCAN, and a calculation can end in one that is up to 0.1 eV per atom above the lowest, with another gap and another ranking of the magnetic orders. In our tests against measurement, r²SCAN bound trivalent americium too weakly, by about 0.8 eV for each Am atom, and tetravalent by 0.4. So it can make americium divalent where it really isn't.", "The ground state's moments on americium are the spins alone, without the orbital moments that spin–orbit coupling brings. In trivalent americium, the usual kind, the orbital moment cancels the spin, so americium may really have no moment.", "r²SCAN puts the filled 5f levels of americium too high and the empty ones too low, so the real gap may be much wider than r²SCAN's, as it was by 1.5 to 2 eV in our tests of three dioxides.", "The ground state's band edges weren't searched for again with spin–orbit coupling, so its gap with that may be too wide. The ground state's two gaps alone don't show whether spin–orbit coupling has inverted the bands.", "With spin–orbit coupling a gap in r²SCAN is usually too narrow, unless the bands are inverted, so it needn't be nearer the real one than the gap without.", "r²SCAN can choose the wrong magnetic order, or give one to a crystal that really has none."], "caution": "Some of these results are doubtful; see the notes after them.", "values": {"sites": {"Am1": {"Vzz_1e21_V_per_m2": null}, "Am2": {"Vzz_1e21_V_per_m2": null}, "Am3": {"Vzz_1e21_V_per_m2": null}, "Am4": {"Vzz_1e21_V_per_m2": null}, "B1": {"Vzz_1e21_V_per_m2": -3.52, "asymmetry": 0.01, "isotope": "11B", "quadrupole_coupling_size_MHz": 3.45, "highest_NQR_line_MHz": 1.73}, "B2": {"Vzz_1e21_V_per_m2": -3.47, "asymmetry": 0.02, "isotope": "11B", "quadrupole_coupling_size_MHz": 3.4, "highest_NQR_line_MHz": 1.7}, "N1": {"Vzz_1e21_V_per_m2": -0.59, "asymmetry": 0.12, "isotope": "14N", "quadrupole_coupling_size_MHz": 0.291, "highest_NQR_line_MHz": 0.227}, "N2": {"Vzz_1e21_V_per_m2": -0.27, "asymmetry": 0.9, "isotope": "14N", "quadrupole_coupling_size_MHz": 0.132, "highest_NQR_line_MHz": 0.129}, "N3": {"Vzz_1e21_V_per_m2": -0.56, "asymmetry": 0.92, "isotope": "14N", "quadrupole_coupling_size_MHz": 0.279, "highest_NQR_line_MHz": 0.273}, "N4": {"Vzz_1e21_V_per_m2": -0.49, "asymmetry": 0.71, "isotope": "14N", "quadrupole_coupling_size_MHz": 0.244, "highest_NQR_line_MHz": 0.226}, "I1": {"Vzz_1e21_V_per_m2": -8.08, "asymmetry": 0.97, "Vzz_axis": "along b", "isotope": "127I", "quadrupole_coupling_size_MHz": 134, "highest_NQR_line_MHz": 35.7}, "I2": {"Vzz_1e21_V_per_m2": -9.33, "asymmetry": 0.3, "Vzz_axis": "along b", "isotope": "127I", "quadrupole_coupling_size_MHz": 155, "highest_NQR_line_MHz": 45.8}}}, "structure": {"cell": {"a": 10.271, "b": 4.051, "c": 12.985, "beta": 92.27}, "sites": [["Am", "2e", 0.0808, 0.25, 0.4026], ["Am", "2e", 0.1981, 0.25, 0.8863], ["Am", "2e", 0.6003, 0.25, 0.3248], ["Am", "2e", 0.6602, 0.25, 0.8628], ["B", "2e", 0.1619, 0.25, 0.6483], ["B", "2e", 0.5769, 0.25, 0.1002], ["N", "2e", 0.0523, 0.25, 0.5889], ["N", "2e", 0.2712, 0.25, 0.7094], ["N", "2e", 0.4727, 0.25, 0.1595], ["N", "2e", 0.688, 0.25, 0.0485], ["I", "2e", 0.0723, 0.25, 0.1415], ["I", "2e", 0.6518, 0.25, 0.5932]], "relaxed_in": "r²SCAN", "starting_structure": "a guess, made by putting other elements into another crystal's structure, with its cell estimated from like compounds, by learned potentials and a fit to DFT's volumes"}, "ground_state": {"method": "r²SCAN", "program": "dft", "energy_above_hull_meV_per_atom": 48, "magnetic_order": "antiferromagnetic"}, "notes_on_the_results": {"notes": ["In 10²¹ V/m², Vzz comes out as +28.3 (asymmetry 0.80) at Am1, +29.4 (asymmetry 0.67) at Am2, +24.7 (asymmetry 0.89) at Am3 and +35.3 (asymmetry 0.46) at Am4. That isn't given as a value, since the f shell may be partly filled, and this calculation can't be relied on for which of its orbitals are filled.", "By Löwdin's projections, I1's p orbital along the axis of Vzz holds 1.75 electrons, and the two across it 1.70 each on average; I2's p orbital along the axis of Vzz holds 1.76 electrons, and the two across it 1.70 each on average. These counts move charge from anions to cations, so they compare only between sites with like neighbours, and to about 0.03 electron. In our tests an imbalance of under 0.2 electron followed the gradient poorly.", "Where the asymmetry is near 1, Vzz's sign and axis say little."]}, "run_times": {"this_property": ["r²SCAN single point with electric field gradients (48 atoms, 40 k-points, spin-polarised): 3.8 min on 16 vCPUs (Intel Xeon).", "r²SCAN single point (48 atoms, 40 k-points, spin-polarised): 5.4 min on 16 vCPUs (Intel Xeon).", "Together these used 2.4 vCPU-hours."]}}